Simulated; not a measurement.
{"formula": "CsZr2(AsO4)3", "space_group": "R-3c", "property": "lattice thermal conductivity", "of": {"temperature_K": 600}, "method": {"name": "the phonons' Boltzmann equation with three-phonon, four-phonon and isotope scattering, and wave-like tunnelling between branches, on forces from r²SCAN", "program": "The DFT code, phono3py 4.13 and FourPhonon 1.3, with our own scripts for the force constants", "known_error": "In our tests near 300 K, some in PBEsol, crystals that were too anharmonic for this method or had imaginary modes came out at 0.3 to 4 times the measured value."}, "notes": ["The crystal is taken as perfectly ordered, and any mixing of its elements on one kind of site, as in a solid solution, would usually lower the conductivity, and greatly if their masses differ widely.", "Wavevectors q are in the reciprocal axes of the conventional cell.", "The remaining notes are on the crystal's structure and ground state.", "The gap in r²SCAN is typically 20 to 30% too narrow, by our tests."], "caution": "Some of these results are doubtful; see the notes after them.", "values": {"conductivity_W_per_m_K": null}, "structure": {"cell": {"a": 8.919, "c": 25.865}, "sites": [["Cs", "6b", 0, 0, 0], ["Zr", "12c", 0, 0, 0.1513], ["As", "18e", 0.2765, 0, 0.25], ["O", "36f", 0.0314, 0.1998, 0.8966], ["O", "36f", 0.0738, 0.2135, 0.1997]], "relaxed_in": "r²SCAN", "starting_structure": "a calculated one from the Materials Cloud three-dimensional crystals database, as copied in the data set Massive Atomic Diversity"}, "ground_state": {"method": "r²SCAN", "program": "dft", "energy_above_hull_meV_per_atom": 0, "magnetic_order": "none"}, "notes_on_the_results": {"notes": ["The conductivity isn't settled, since at 600 K the calculated widths of its phonons are on average 10.9% of their frequencies, and we trust this perturbation theory only up to 8%. Without four-phonon scattering, whose calculated rates are unsure once they are so high, the mean width would be 5.6%. The fitted force constants give no imaginary phonon.", "The solution itself came to 1.06 W/(m K), as a mean over directions. That and the figures below may be far off, and count as no values. In our tests, crystals that were too anharmonic mostly came out at 0.4 to 0.9 times their measured conductivities, but CuI at 4 times. The force constants were fitted to the forces in 40 randomly displaced supercells, with Born charges found by perturbation theory with r²SCAN.", "By direction, the solution came to 1.02 W/(m K) in the plane of a and b, and 1.14 along c.", "The heat capacity is 2.28 MJ/(m³ K). In displacements as large as classical thermal motion's, the cubic forces are 21% of the harmonic ones. The strongest bonds set that figure, which says little of a loosely held atom. Over all the modes, most of which carry little heat, the phonons' widths are on average 10.9% of their frequencies, and would be 5.6% without four-phonon scattering. Four-phonon collisions make 36% of the scattering of those that carry the heat.", "Half of the heat is carried by phonons below 73 cm⁻¹, and nine tenths below 321, in a spectrum that reaches 1003 and whose widest gap runs from 493 to 808. Half is carried by free paths of over 1.0 nm, in modes that hold 2.0% of the heat capacity. Half is carried by phonons that are faster than 2.2 km/s, and half by those that live longer than 0.47 ps. These medians follow whichever modes still carry the heat, so more scattering can raise them.", "By frequency, in steps of 50 cm⁻¹ from zero, the shares of the heat are 35, 23, 8, 12, 7, 3, 5 and 4%, with 3% above 400. By branch, counted from the lowest at each wavevector, the first 6 carry 11, 18, 5, 0, 3 and 4%, and the other 102 together 59%.", "These are the 8 modes with the largest shares of the heat on this mesh of 225 wavevectors, each with its number of equivalent wavevectors, its frequency, speed and lifetime, and their joint share: branch 2 at q = (1/5, 0, 0), ×6, 33 cm⁻¹, 3.7 km/s, 3.5 ps, 6.1%; branch 2 at q = (0, 1/5, 1/3), ×6, 25 cm⁻¹, 2.9 km/s, 6.2 ps, 5.5%; branch 1 at q = (1/5, 0, 0), ×6, 22 cm⁻¹, 2.3 km/s, 5.8 ps, 3.8%; branch 3 at q = (0, 0, 1/3), ×2, 29 cm⁻¹, 6.6 km/s, 4.5 ps, 3.4%; branch 2 at q = (1/5, 0, 1/3), ×6, 28 cm⁻¹, 3.0 km/s, 3.4 ps, 3.2%; branch 1 at q = (0, 1/5, 1/3), ×6, 24 cm⁻¹, 2.2 km/s, 5.4 ps, 2.7%; branch 1 at q = (0, 0, 1/3), ×2, 17 cm⁻¹, 3.7 km/s, 9.4 ps, 2.3%; branch 2 at q = (0, 0, 1/3), ×2, 17 cm⁻¹, 3.7 km/s, 9.4 ps, 2.3%. The modes nearest Γ also stand for the longer waves that the mesh misses, so their shares, and those of the lowest frequencies, depend on the mesh. The four-phonon rates are sampled at random, so the lifetime and share of a mode that is scattered mostly that way can be far off.", "It would be 23% higher without four-phonon scattering, the same with one isotope of each element, and the same by relaxation times. Tunnelling between modes gives 70% of it, or 0.74 W/(m K), which is left out of the shares of the heat above. Our own correction for the longest sound waves, which phono3py's mesh samples poorly, gives 3% of the conductivity. In grains of 100 nm, whose walls scatter every phonon, it is 1.04 W/(m K), or 98% as much. That includes 0.74 W/(m K) of tunnelling, which was calculated again with the walls' scattering added to the modes' widths. Of the heat in those grains, tunnelling aside, half is carried below 80 cm⁻¹ and nine tenths below 327, and the lowest three branches carry 30%. With tunnelling, the conductivity within such a grain is 1.01 W/(m K) along a, 1.01 along b and 1.11 along c. Tunnelling isn't calculated again for the mean values without four-phonon scattering and with one isotope of each element, but is held at 0.74 W/(m K).", "By the fitted force constants, the lowest optical mode at Γ is 37 cm⁻¹, moving the atoms mostly perpendicular to c, with 95% of its kinetic energy on Cs; and the lowest mode of the waves that double the cell, at q = (1/2, 0, 1/2), is 30 cm⁻¹, moving the atoms mostly perpendicular to c, with 74% of its kinetic energy on Cs and 15% on O. Under 40 cm⁻¹ the fit can be off by tens of cm⁻¹, and can hide a weak instability. A mode can be low because its atoms are heavy, so these shares needn't show which atom is held most loosely.", "At 600 K its phonons are strongly damped. Heat then also shifts their frequencies, which is left out, and can change the value by a third or more.", "A separate calculation of its harmonic spectrum, by frozen waves, found no imaginary mode at its own wavevectors."]}, "run_times": {"this_property": ["Drawing of randomly displaced supercells: 3 s on 4 vCPUs (AMD EPYC).", "r²SCAN single point, 44 runs: from 10 s (144 atoms, 2 k-points) to 51 s (180 atoms, 4 k-points) on 16 vCPUs (AMD EPYC), summing to 17 min.", "r²SCAN DFPT permittivity and Born charges with their ground state (36 atoms, 16 k-points, further k-points of its own for the field's response): 26 s on 16 vCPUs (AMD EPYC).", "phono3py and FourPhonon, phonon Boltzmann transport with three-phonon scattering and randomly sampled four-phonon processes, after a fit of force constants to given forces (36 atoms, 225 three-phonon q-points): 8.8 min on 16 vCPUs (AMD EPYC).", "Together these used 7.0 vCPU-hours."]}}